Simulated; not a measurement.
{"formula": "NaCdCl3", "space_group": "R-3", "property": "band gap", "method": {"name": "HSE06, without phonons or spin–orbit coupling, but for the values that name the coupling", "program": "dft"}, "notes": ["HSE06's band edges were sought on its k-mesh, at points where the ground state's bands lie at or near their edges, and where its own levels pointed to a narrower gap. So a place that symmetry doesn't fix is usually taken from those bands, and is only rough.", "Coordinates of k are in the reciprocal axes of the conventional cell."], "structure": {"cell": {"a": 6.727, "c": 18.522}, "sites": [["Na", "6c", 0, 0, 0.1476], ["Cd", "6c", 0, 0, 0.3435], ["Cl", "18f", 0.0156, 0.3668, 0.9193]], "relaxed_in": "r²SCAN+rVV10", "starting_structure": "a calculated one, made by putting other elements into a structure from the Materials Project or the Crystallography Open Database and relaxing it with the learned potential PET-OMat"}, "values": {"band_gap_eV": 5.25, "gap_type": "indirect", "valence_top_at": "near k = (0.37, −0.17, 0.32)", "conduction_bottom_at": "Γ", "least_direct_gap_eV": 5.34, "least_direct_gap_at": "Γ", "band_gap_with_spin_orbit_eV": 5.23}, "ground_state": {"method": "r²SCAN+rVV10", "program": "dft", "energy_above_hull_meV_per_atom": 6, "band_gap_eV": 4.48, "magnetic_order": "none"}, "notes_on_the_results": {"notes": ["The gap with spin–orbit coupling is HSE06's, less the 0.02 eV that the coupling takes from the gap in r²SCAN on this structure."], "on_the_method": {"known_error": "In our tests on ten ionic halides to which it gave 4 to 6 eV, HSE06 was 1.1 to 2.6 eV narrower than the measured band gap."}}, "run_times": {"this_property": ["HSE06 single point with band energies (10 atoms, 25 k-points, bands at 4 k-points): 10 s on 16 vCPUs (AMD EPYC).", "r²SCAN single point, 2 runs (10 atoms): 10 s (50 k-points) and 19 s (196 k-points) on 4 vCPUs (Intel Xeon).", "r²SCAN single point with band energies, 3 runs (10 atoms, 50 k-points): from 11 s (bands at 15 k-points) to 16 s (bands at 41 k-points) on 4 vCPUs (Intel Xeon), summing to 40 s.", "r²SCAN+SOC single point with band energies (10 atoms, 50 k-points, with a search for the band edges over many further k-points): 18 s on 16 vCPUs (Intel Xeon).", "Together these used 12 vCPU-minutes.", "Of these, the runs added for a study of the band edges with spin–orbit coupling (methods run: r²SCAN, r²SCAN+SOC) used 9.4 vCPU-minutes.", "A calculation may also rest on runs that weren't added for it."]}}